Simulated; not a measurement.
{"formula": "PtF5", "space_group": "C2/c", "property": "band gap", "method": {"name": "HSE06, without phonons or spin–orbit coupling", "program": "dft", "known_error": "In our one test on a magnet of a 4d or 5d metal HSE06's gap was about 2 eV wider than the measured one, and in 44 magnetic insulators of 3d metals it missed by 0.7 eV on average."}, "notes": ["Whether the gap is direct is judged in the zone of the magnetic cell, which is twice as large as the crystal's primitive cell and folds its bands.", "Spin–orbit coupling, which is left out, may change this gap.", "The remaining notes are on the crystal's structure and ground state.", "The magnetic orders were compared without spin–orbit coupling, which is strong on Pt, and can change which is lowest.", "r²SCAN+rVV10 can choose the wrong magnetic order, or give one to a crystal that really has none."], "caution": "The crystal's structure or ground state is in some doubt; see the notes after the results.", "values": {"band_gap_eV": 2.0, "gap_type": "direct", "least_direct_gap_eV": 2.0, "band_gap_with_spin_orbit_eV": null, "sizes_of_the_largest_moments_within_atomic_spheres_μB": {"Pt": 0.39, "F": 0.12}}, "structure": {"cell": {"a": 9.4, "b": 4.832, "c": 7.105, "beta": 112.1}, "sites": [["Pt", "4a", 0, 0, 0], ["F", "4e", 0, 0.178, 0.25], ["F", "8f", 0.0933, 0.319, 0.9492], ["F", "8f", 0.1943, 0.1494, 0.6447]], "relaxed_in": "r²SCAN+rVV10", "starting_structure": "a calculated one from the Alexandria database"}, "ground_state": {"method": "r²SCAN+rVV10", "program": "dft", "energy_above_hull_meV_per_atom": 15, "band_gap_eV": 0.57, "band_gap_with_spin_orbit_eV": 0.48, "magnetic_order": "antiferromagnetic"}, "notes_on_the_results": {"notes": ["HSE06 with spin–orbit coupling isn't set up here for magnets. The change that the coupling makes in r²SCAN+rVV10 would leave a gap of 1.92 eV, but what it does to this partly filled shell there needn't hold in HSE06.", "The remaining notes are on the crystal's structure and ground state.", "Another structure of this formula, one from the Materials Project in space group P2_1/c, lies 11 meV per atom below the crystal."]}, "run_times": {"this_property": ["HSE06 single point with band energies (24 atoms, 45 k-points, bands at 7 k-points, spin-polarised): 84 s on 16 vCPUs (AMD EPYC)."]}}